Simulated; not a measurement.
{"formula": "CeNi4Al", "space_group": "Cmmm", "property": "plasma frequency and Fermi velocity", "method": {"name": "r²SCAN", "program": "The DFT code and BoltzTraP2 26.3.1", "known_error": "In our tests on 28 metals, its plasma frequencies missed the measured ones by 13% in the median and were mostly too high, most of all in the magnets Fe and FeSn, at 1.7 and 2.6 times the measured."}, "notes": ["BoltzTraP2 interpolated the bands from 992 irreducible k-points. The sums over the Fermi surface are at 300 K, without spin–orbit coupling. The plasma frequency is Drude's, unscreened. All electrons are taken to have one mean free path λ, which isn't calculated. Correlations that make electrons heavier are left out.", "These are the figures of the magnetic order that is given, and can change much with that order.", "Where Ce's 4f states lie at the Fermi level, their correlation can make the real velocity and plasma frequency far lower.", "The remaining notes are on the crystal's structure and ground state.", "r²SCAN leaves the 4f electron of trivalent Ce at the Fermi level, which can make an insulator a metal. A partly filled 4f shell has several states in r²SCAN, and a calculation can end in one that is up to 0.1 eV per atom above the lowest."], "caution": "The crystal's structure or ground state is in some doubt; see the notes after the results.", "values": {"plasma_frequency_eV": 3.46, "rms_fermi_velocity_1e5_m_per_s": 2.5, "resistivity_times_mean_free_path_1e-16_ohm_m2": 11.9, "lowest_plasma_frequency_eV": 3.02, "highest_plasma_frequency_eV": 3.78, "resistivity_times_mean_free_path_along_best_axis_1e-16_ohm_m2": 10.1, "resistivity_times_mean_free_path_along_worst_axis_1e-16_ohm_m2": 15.7, "spin_polarisation_of_current_percent": -15}, "structure": {"cell": {"a": 5.024, "b": 8.282, "c": 4.048}, "sites": [["Ce", "2a", 0, 0, 0], ["Ni", "4f", 0.25, 0.25, 0.5], ["Ni", "4i", 0, 0.3281, 0], ["Al", "2c", 0.5, 0, 0.5]], "relaxed_in": "r²SCAN", "starting_structure": "a calculated one from the Materials Project"}, "ground_state": {"method": "r²SCAN", "program": "dft", "energy_above_hull_meV_per_atom": 0, "magnetic_order": "ferromagnetic", "kind_of_order_is_decided_in_this_method": false}, "notes_on_the_results": {"notes": ["The plasma frequency is 3.78 eV along c, 3.53 along b and 3.02 along a, with a root mean square of 3.46.", "The resistivity times λ is 10.1 × 10⁻¹⁶ Ω m² along b, 11.2 along c and 15.7 along a, with a harmonic mean of 11.9.", "The mean plasma frequency is 2.25 eV for the majority spin and 2.62 eV for the minority spin, which add in squares. In these sums the two spins have 0.73 and 0.30 states per eV and atom, with root-mean-square velocities of 1.93 and 3.51 × 10⁵ m/s. With one relaxation time, the current's spin polarisation is 15%, in favour of the minority spin.", "The remaining notes are on the crystal's structure and ground state.", "The magnetic order is undecided, since the lowest states are too close to rank with confidence. DFT often gives a metal weak moments that the real one lacks, so this one's may not be real."]}, "run_times": {"this_property": ["r²SCAN single point with band energies, 6 runs (6 atoms, 1,008 k-points, spin-polarised): from 13 s to 32 s (both of those: bands at 320 k-points) on 16 vCPUs, summing to 2.4 min.", "BoltzTraP2, band interpolation and Boltzmann transport, 3 runs (6 atoms, 13 bands): from 10 s (161 irreducible k-points) to 14 s (992 irreducible k-points) on 4 vCPUs (AMD EPYC), summing to 35 s.", "Together these used 40 vCPU-minutes."]}}